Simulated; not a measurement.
{"formula": "SrAl", "space_group": "Cmcm", "property": "Bader charges", "method": {"name": "r²SCAN, with Bader's analysis of the density", "program": "our DFT code", "known_error": "In our tests on over 100 crystals, our DFT code's and VASP's mean charges of an element differed by 0.01 e in the median, and by about 0.3 e at most, in perchlorates, where our DFT code's match a calculation with all the electrons."}, "notes": ["A Bader charge is not an oxidation state: in a salt it's usually smaller, and in an alloy it also counts how the atoms share the space.", "Our own script averages the atoms' charges, and gives any maximum of the density on a bond between two like atoms of a non-metal or metalloid to those atoms.", "Electrons between the atoms, as in an electride, count as an atom's unless the density has a maximum there."], "values": {"mean_charges_e": {"Sr": 1.29, "Al": -1.29}, "mean_basin_volumes_Å3": {"Sr": 24.4, "Al": 43.4}}, "structure": {"cell": {"a": 4.937, "b": 12.071, "c": 4.553}, "sites": [["Sr", "4c", 0, 0.142, 0.25], ["Al", "4c", 0, 0.4436, 0.25]], "relaxed_in": "r²SCAN", "starting_structure": "a calculated one from the Alexandria database"}, "ground_state": {"method": "r²SCAN", "program": "our DFT code", "energy_above_hull_meV_per_atom": 43, "magnetic_order": "none"}, "notes_on_the_results": {"notes": ["The remaining notes are on the crystal's structure and ground state.", "Another structure of this formula, one built by analogy with a form of EuAl, in space group Pmmn, lies 28 meV per atom below the crystal."]}, "run_times": {"this_property": ["Our DFT code, r²SCAN single point with Bader charges (4 atoms, 1,600 k-points): 16 s on 4 vCPUs (Intel Xeon)."]}}